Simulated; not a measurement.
{"material": "A free film of monoclinic (P2₁/c) ZrO2 with (100) faces, 6 layers of cations thick, at its crystal's own lattice, with 2 × (O replaced by 2 F) on each face of the cell", "series": ["A free film of monoclinic (P2₁/c) ZrO2 with (100) faces, 6 layers of cations thick, at its crystal's own lattice, with both faces ended alike. What changes is the ending.", "A free film of ZrO2 with faces that come from the fluorite cube's {100}, 6 layers of cations thick, at its crystal's own lattice, with 2 × (O replaced by 2 F) on each face of the cell. What changes is the phase and its face.", "A free film of a compound in the phase monoclinic (P2₁/c) with (100) faces, 6 layers of cations thick, at its crystal's own lattice, with 2 × (O replaced by 2 F) on each face of the cell. What changes is the compound.", "A free film of monoclinic (P2₁/c) ZrO2 with (100) faces, 6 layers of cations thick, at its crystal's own lattice, with n × (O replaced by 2 F) on each face of the cell. What changes is the number n."], "method": "Plane-wave PAW DFT in VASP 6.6.1, with static nuclei and a 600 eV cutoff, on a neutral periodic film of Zr12O20F8 with 14 Å of vacuum and a dipole correction. It was cut from the crystal's r²SCAN+rVV10 structure (indexed on a cell of 5.130, 5.234 and 5.291 Å at 90.0°, 99.1° and 90.0°), with a face of 5.234 × 5.291 Å at 90.0°. Energies are on a 2×2 k-mesh that is shifted off Γ. Levels are on a 2×2 one with Γ, which can miss a band's edge, and so are HSE06's energies, as differences from r²SCAN+rVV10's. One-shot HSE06 is HSE06's energy and levels on r²SCAN+rVV10's orbitals, without self-consistency. There is no vibrational energy, substrate or electrode. The learned potential PET-MAD, with an electrostatic term of ours, relaxed 519 arrangements of a face on 1 cut of the crystal, with the inside held, and then 44 whole films. It also relaxed 1 start made from the forms that like films take at another thickness or strain, in a smaller cell or in a like compound. This film comes from such a start. With steps from PET-MAD, r²SCAN+rVV10 relaxed 5 structures, and this is the lowest that keeps the phase. The others ended +1.49, +1.82, +1.90 and +1.92 eV from it. No larger cell was searched, and no other phase unless this film or a like one fell into it. Every atom was free, with no symmetry. The other functionals' values are single points on that structure and on its crystal's. By our own marks, a film keeps its phase if at most a twentieth of its middle layers' bonds break, as few are new, and as vectors they lie within 0.42 Å of the crystal's on average. A bond that moves by over 1.2 Å counts as broken.", "known_errors": ["We have no measured energy for this sort of ending.", "The crystals' ionisation energies in HSE06, one-shot or self-consistent, against 9 from photoemission on oxides and GaN: 7% off on average (our mark is 10%), and 3 are too large in size; the changes between them are 71% off (mark 50%), and 24 of 27 go the right way. This missed our marks.", "A search with twice the effort, from another seed, found a lower form, by over 0.02 J/m², in 3 of 34 films with an ending or moved ions that keep their phase. The largest gain was 0.09 J/m², or 8% of their mean surface energy.", "The records give the forms so found, but a film with no such start may have missed as much.", "In PBEsol, Quantum ESPRESSO's energies for each area differ from VASP's by 1.1% on average, in 82 of our bare films.", "On average over the 319 of our bare ZrO2 films that had both, one-shot HSE06 differs from self-consistent HSE06 by 0.2% in the energy for each area, +0.05 eV (+0.6%) in the ionisation energy and +0.12 eV (+2.4%) in the gap."], "thickness_at_the_crystal's_density_nm": 1.52, "r²SCAN+rVV10_phase": "Of the 44 bonds that its middle has as cut, it has broken 0, and it has made 0 new. As vectors they lie 0.02 Å from the crystal's. The coordination there is 6.7. So it keeps its phase.", "energies": {"about": "The film's energy over that of its crystal and the gases, for the area of its two faces, so it's their mean. The cell takes up 8 HF and gives off 4 H2O, as free molecules at 0 K.", "surface_energy_J_per_m2": {"r²SCAN+rVV10": -1.324, "r²SCAN": -1.462, "PBEsol": -1.225, "LDA": -1.359, "one-shot HSE06": -1.343, "HSE06": -1.348}, "the_compound's_usual_phase": "monoclinic (P2₁/c)", "the_film's_energy_over_that_phase's_crystal_and_the_gases_meV_per_cation": {"r²SCAN+rVV10": -381.5, "r²SCAN": -421.3, "PBEsol": -352.9, "LDA": -391.6, "one-shot HSE06": -386.8, "HSE06": -388.3}, "coverage": "7.22 × (O replaced by 2 F) per nm²", "energy_of_the_change_from_the_bare_film_eV": {"for": "each (O replaced by 2 F)", "r²SCAN+rVV10": -2.831, "r²SCAN": -2.76, "PBEsol": -2.439, "LDA": -2.746, "one-shot HSE06": -2.566, "HSE06": -2.569, "methods_agree_on_the_sign": "yes"}}, "r²SCAN+rVV10_stress": {"about": "The film's stress beyond its crystal's, as the mean of its two faces. It's positive where a face would shrink, and x is along the cell's first axis.", "surface_stress_N_per_m": {"xx": 1.61, "yy": -0.16, "xy": 0.0}}, "levels_eV": {"the_top's_vacuum_over_the_bottom's": {"r²SCAN+rVV10": 0.0, "r²SCAN": 0.0, "PBEsol": 0.0, "LDA": 0.0, "HSE06": 0.0}, "about_the_edges": "Against the vacuum beside each face. The film's own edges are its last filled and first empty levels, wherever in the film they lie. The crystal's edges are those of the bulk, placed by the mean potential at the middle layers' cations, so they leave out surface states and confinement.", "the_film's_own_edges": {"r²SCAN+rVV10": {"top": {"ionisation_energy": 7.93, "electron_affinity": 3.69}, "bottom": {"ionisation_energy": 7.93, "electron_affinity": 3.69}, "gap": 4.24}, "one-shot HSE06": {"top": {"ionisation_energy": 8.67, "electron_affinity": 3.24}, "bottom": {"ionisation_energy": 8.66, "electron_affinity": 3.24}, "gap": 5.43}, "HSE06": {"top": {"ionisation_energy": 8.69, "electron_affinity": 3.35}, "bottom": {"ionisation_energy": 8.68, "electron_affinity": 3.35}, "gap": 5.33}}, "the_crystal's_edges": {"r²SCAN+rVV10": {"top": {"ionisation_energy": 7.96, "electron_affinity": 3.82}, "bottom": {"ionisation_energy": 7.96, "electron_affinity": 3.82}, "gap": 4.14}, "one-shot HSE06": {"top": {"ionisation_energy": 8.7, "electron_affinity": 3.38}, "bottom": {"ionisation_energy": 8.7, "electron_affinity": 3.38}, "gap": 5.32}, "HSE06": {"top": {"ionisation_energy": 8.71, "electron_affinity": 3.49}, "bottom": {"ionisation_energy": 8.71, "electron_affinity": 3.49}, "gap": 5.22}}, "change_in_the_crystal's_ionisation_energy_from_the_bare_film_as_the_faces'_mean": {"r²SCAN+rVV10": 0.18, "one-shot HSE06": 0.19, "HSE06": 0.19, "methods_agree_on_the_sign": "yes"}}, "r²SCAN+rVV10_structure": {"about": "Coordinations are Hoppe's effective ones, with their weighted bond lengths. An anion's charge is Bader's, with its hydrogens'. A face's anions are those down to 1.2 Å under its outer layer of cations.", "space_group_within_0.05_A": "P2_1/c", "its_cut_leaves_two_like_faces": true, "the_crystal": {"coordination": 6.7, "bond_A": 2.143, "bader_charge_e": 2.67, "anions": ["4 O on 3 cations at 2.10 Å, -1.31 e", "4 O on 4 cations at 2.21 Å, -1.36 e"]}, "layers_of_cations_from_the_top": {"coordination": [6.9, 6.7, 6.7, 6.7, 6.7, 6.9], "bond_A": [2.107, 2.145, 2.143, 2.144, 2.145, 2.107], "bader_charge_e": [2.79, 2.68, 2.67, 2.67, 2.68, 2.79]}, "spacings_between_them_A": [2.806, 2.275, 2.807, 2.275, 2.806], "their_changes_from_the_crystal's_percent": [0.2, 0.5, 0.2, 0.5, 0.2], "each_face's_anions_and_any_foreign_ones_inside": {"top": ["4 F on 2 cations at 2.13 Å, -0.75 e", "2 O on 3 cations at 2.09 Å, -1.29 e"], "bottom": ["4 F on 2 cations at 2.13 Å, -0.75 e", "2 O on 3 cations at 2.09 Å, -1.29 e"]}, "cell_A": [[5.234, 0.0, 0.0], [0.0, 5.291, 0.0], [0.0, 0.0, 29.4]], "fractional_positions": {"F": "0.2118 0.3741 0.7627; 0.2882 0.8742 0.7627; 0.7639 0.8149 0.7426; 0.7360 0.3149 0.7426; 0.2636 0.8384 0.2574; 0.2361 0.3383 0.2574; 0.7116 0.2792 0.2373; 0.7880 0.7793 0.2373", "Zr": "0.4570 0.5860 0.7206; 0.0429 0.0860 0.7206; 0.9587 0.7546 0.6251; 0.5411 0.2546 0.6251; 0.4584 0.7439 0.5477; 0.0414 0.2439 0.5477; 0.9584 0.9102 0.4523; 0.5414 0.4102 0.4523; 0.4587 0.8992 0.3749; 0.0410 0.3992 0.3749; 0.9568 0.0675 0.2794; 0.5428 0.5675 0.2794", "O": "0.1747 0.7618 0.6840; 0.3251 0.2619 0.6840; 0.6636 0.5898 0.6608; 0.8365 0.0899 0.6607; 0.2418 0.5123 0.5950; 0.2581 0.0123 0.5950; 0.7428 0.9857 0.5777; 0.7570 0.4858 0.5777; 0.1599 0.9041 0.5125; 0.3397 0.4041 0.5125; 0.6601 0.7499 0.4876; 0.8398 0.2500 0.4875; 0.2428 0.6681 0.4223; 0.2570 0.1681 0.4223; 0.7416 0.1417 0.4050; 0.7580 0.6417 0.4050; 0.1632 0.0636 0.3393; 0.3363 0.5637 0.3392; 0.6746 0.8918 0.3160; 0.8252 0.3918 0.3160"}}, "notes_on_the_results": {"doubts": ["It lies on another cut of the crystal than the one that breaks the fewest bonds, on which it ended higher or left its phase. Like films may lie on either cut, and a difference between them can be mainly due to that.", "The bare film that its change counts from lies on another cut of the crystal, so that change includes rearranging the film from one cut to the other."]}, "run_times": ["a crystal's r²SCAN+rVV10 relaxation in VASP, with steps from PET-MAD (12 atoms): 274 s on 16 vCPUs (AMD EPYC).", "a search of the faces with the learned potential PET-MAD, 5 runs (36 to 40 atoms): 103 to 289 s each on 16 vCPUs (AMD EPYC, Intel Xeon).", "a film's r²SCAN+rVV10 relaxation in VASP, with steps from PET-MAD, 7 runs (36 to 40 atoms): 450 to 1,826 s each on 16 vCPUs (AMD EPYC, Intel Xeon).", "relaxations with the learned potential PET-MAD, 3 runs (36 to 40 atoms): 16 to 20 s each on 8 vCPUs (AMD EPYC, Intel Xeon).", "a film's single points in VASP, in r²SCAN+rVV10, r²SCAN, PBEsol and the LDA, with Bader's charges by critic2, 2 runs (36 to 40 atoms): 609 to 1,049 s each on 16 vCPUs (AMD EPYC, Intel Xeon).", "a film's one-shot HSE06 single point in VASP, after one in r²SCAN+rVV10, 2 runs (36 to 40 atoms): 437 to 720 s each on 16 vCPUs (AMD EPYC, Intel Xeon).", "a film's HSE06 single point in VASP, after one in r²SCAN+rVV10, 2 runs (36 to 40 atoms): 2,737 to 4,029 s each on 32 vCPUs (AMD EPYC, Intel Xeon).", "a crystal's single points in VASP, in r²SCAN+rVV10, r²SCAN, PBEsol and the LDA, with Bader's charges by critic2 (12 atoms): 187 s on 8 vCPUs (AMD EPYC).", "a crystal's one-shot HSE06 single point in VASP, after one in r²SCAN+rVV10, 2 runs (12 atoms): 177 to 197 s each on 8 vCPUs (AMD EPYC).", "a crystal's HSE06 single point in VASP, after one in r²SCAN+rVV10 (12 atoms): 854 s on 16 vCPUs (AMD EPYC).", "a crystal's single points in VASP, in r²SCAN+rVV10, r²SCAN, PBEsol and the LDA, with Bader's charges by critic2 (12 atoms): 179 s on 16 vCPUs (AMD EPYC).", "a crystal's HSE06 single point in VASP, after one in r²SCAN+rVV10 (12 atoms): 1,148 s on 32 vCPUs (AMD EPYC).", "a molecule's r²SCAN+rVV10 relaxation in VASP, and its single points in the other functionals, 2 runs (2 to 3 atoms): 457 to 496 s each on 16 vCPUs (AMD EPYC)."]}